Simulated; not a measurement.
{"formula": "BaNb2O6", "space_group": "C222_1", "property": "surface energy and band edges", "of": {"face": "(0 1 0)", "termination": "4 O, with 2 O at 0.53 Å beneath it as cut"}, "method": {"name": "r²SCAN on a slab, with HSE06 for the band edges that are marked so", "program": "dft", "known_error": "In our tests on ten faces, ionisation energies were on average 0.4 eV off in HSE06 and 0.8 in r²SCAN, and up to 1.1 and 1.7 too low (MgO), and seven faces' affinities 0.3 and 0.4 eV off on average, and up to 0.9 and 1.2; the surface energy is untested."}, "notes": ["The band edges are the crystal's own, and leave out the face's states in the gap.", "The cut breaks 9.9 Nb–O (1.98 Å) and 4.9 Ba–O (2.94 Å) bonds per nm², for the two new faces together.", "The slab is bare and stoichiometric. A learned potential (PET-OMat) chose its cut and starting positions, from which r²SCAN relaxed it, with its middle held. A reconstruction may have been missed.", "The remaining notes are on the crystal's structure and ground state.", "A real form can lie above another if it is made at high pressure or temperature. DFT can also misrank two forms, as r²SCAN puts rutile above anatase, and hcp Co above bcc.", "In a wide-gap oxide of Ti, V, Nb, Ta, Mo or W, the gap in r²SCAN is typically 0 to 15% below the measured edge of absorption, by our tests."], "caution": "Some of these results are doubtful; see the notes after them.", "structure": {"cell": {"a": 7.821, "b": 12.28, "c": 10.34}, "sites": [["Ba", "4b", 0, 0.0735, 0.25], ["Ba", "4b", 0, 0.6304, 0.25], ["Nb", "8c", 0.2284, 0.3617, 0.0722], ["Nb", "8c", 0.2318, 0.1431, 0.9228], ["O", "4a", 0.1979, 0, 0], ["O", "4a", 0.8089, 0, 0], ["O", "8c", -0.0003, 0.3799, 0.4649], ["O", "8c", -0.0021, 0.1589, 0.6146], ["O", "8c", 0.2197, 0.201, 0.3914], ["O", "8c", 0.2147, 0.4189, 0.25], ["O", "8c", 0.2191, 0.2035, 0.1078]], "relaxed_in": "r²SCAN", "starting_structure": "a measured one from the Crystallography Open Database", "slab": {"atoms": 108, "thickness_A": 18.4, "surface_cell": {"a": 7.82, "b": 10.34, "gamma": 90.0}}}, "values": {"surface_energy_J_per_m2": 0.99, "ionisation_energy_eV": 6.26, "electron_affinity_eV": 2.81, "ionisation_energy_hse06_eV": 6.99, "electron_affinity_hse06_eV": 2.54, "gap_at_face_eV": 2.64, "filled_surface_states_above_valence_top_eV": 0.8, "tensile_surface_stress_averaged_over_directions_N_per_m": 2.2, "outer_atoms_move_out_from_slab_middle_A": {"O": 0.22}}, "ground_state": {"method": "r²SCAN", "program": "dft", "energy_above_hull_meV_per_atom": 7, "magnetic_order": "none"}, "notes_on_the_results": {"notes": ["Relaxing moves Ba atoms by up to 2.2 Å, so the values are of a face that has rearranged, and may no longer end as it was cut.", "The surface stress isn't converged with thickness: a thinner slab gives 2.5 N/m.", "The remaining notes are on the crystal's structure and ground state.", "The crystal lies 7 meV per atom above another structure of this formula, a measured one (COD 1534920) in space group P2_1/c."]}, "run_times": {"this_property": ["The learned potential PET-OMat, first guess at the structure, which DFT may not use (36 atoms): 12 s on 4 vCPUs (AMD EPYC).", "The learned potential PET-OMat, screening and relaxations of candidate slabs, 5 runs: from 3.5 min (at most 128 atoms, 1 face) to 13 min (at most 128 atoms, 11 faces) on 16 vCPUs (AMD EPYC), summing to 36 min.", "r²SCAN relaxation in a fixed cell, 12 runs (cell with vacuum): from 39 s (36 atoms, 9 k-points, 8 steps) to 3.9 min (144 atoms, 6 k-points, 9 steps) on 16 vCPUs (AMD EPYC), summing to 19 min.", "r²SCAN single point, 18 runs: from 17 s (36 atoms, 9 k-points, cell with vacuum) to 2.3 min (144 atoms, 6 k-points, cell with vacuum) on 16 vCPUs (AMD EPYC), summing to 13 min.", "r²SCAN single point, 6 runs: from 27 s (36 atoms, 3×3×3 k-mesh) to 47 s (36 atoms, 24 k-points) on 4 vCPUs (AMD EPYC), summing to 3.7 min.", "r²SCAN single point with band energies, 6 runs (cell with vacuum): from 80 s (72 atoms, 9 k-points, bands at 20 k-points) to 4.9 min (144 atoms, 6 k-points, bands at 14 k-points) on 16 vCPUs (AMD EPYC), summing to 14 min.", "r²SCAN single point with band energies, 2 runs (36 atoms, bands at 1 k-point): 23 s (16 k-points) and 27 s (18 k-points) on 4 vCPUs (AMD EPYC).", "HSE06 single point with band energies (36 atoms, 16 k-points, bands at 4 k-points): 90 s on 16 vCPUs (AMD EPYC).", "HSE06 single point, 5 runs (cell with vacuum): from 7.2 min (36 atoms, 4 k-points) to 90 min (72 atoms, 4 k-points) on 16 vCPUs (AMD EPYC), summing to 2.8 h.", "HSE06 single point, unfinished (72 atoms, 4 k-points, cell with vacuum): 5.6 h on 16 vCPUs (AMD EPYC).", "Together these used 156 vCPU-hours.", "These runs were for 6 cuts of its faces together."]}}